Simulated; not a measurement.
{"formula": "BiVO4", "space_group": "I4_1/a", "property": "the electronic and static permittivities, Born charges and optical vibrations at Γ", "method": {"name": "the dielectric response, starting from the crystal as relaxed in LDA", "program": "our DFT code", "run_in": "LDA", "as_run": ["Our DFT code calculated the response to a field and the vibrations at Γ by perturbation theory in LDA, for the relaxed crystal. The k-mesh may be coarse for the vibrations. It wasn't refined further, since a small error in their forces would change the static permittivity by under 4%."], "by_quantity": ["birefringence: LDA, of the electrons alone, at long wavelengths; in size", "refractive index: LDA, of the electrons alone, at long wavelengths"], "in_general": "Perturbation theory gives the electronic permittivity and, except in most magnets, the Born charges. Where it can't take the ground state's functional, another stands in. Harmonic vibrations give the ions' part. Against measurements, r²SCAN's electronic permittivity was typically 5% off (HSE06's 2%), at worst 31% high or 66% low, and the top frequency 3%. Across 120 crystals, r²SCAN's static permittivity was typically 4% off below 20, and 21% above. Our DFT code gives the electrons' response and force constants. A repeat uses VASP. Our own scripts take slopes where runs give only forces or Berry phases, impose symmetry and sum rules, find the modes, and apply Gonze and Lee's formulas."}, "notes": ["Our DFT code calculated the response to a field and the vibrations at Γ by perturbation theory in LDA, for the relaxed crystal. The k-mesh may be coarse for the vibrations. It wasn't refined further, since a small error in their forces would change the static permittivity by under 4%."], "values": {"electronic_permittivity": 7.32, "static_permittivity": 43.2, "refractive_index": 2.705, "birefringence": 0.231, "lowest_optical_vibration_at_Γ_in_cm⁻¹": 80, "highest_vibration_at_Γ_without_the_longitudinal_shift_in_cm⁻¹": 823, "highest_vibration_at_Γ_with_the_longitudinal_shift_in_cm⁻¹": 886}, "structure": {"origin_choice": 2, "cell": {"a": 5.063, "c": 11.433}, "sites": [["Bi", "4a", 0, 0.25, 0.125], ["V", "4b", 0, 0.25, 0.625], ["O", "16f", 0.1407, -0.0006, 0.2952]], "relaxed_in": "LDA", "starting_structure": "a calculated one from the Materials Project"}, "notes_on_the_results": {"notes": ["Electronic permittivity ε∞, with the ions held: 7.73 in the plane of a and b and 6.50 along c, with a mean of 7.32. Well below the gap and above the vibrations, the mean gives a refractive index of 2.705, and the birefringence is 0.231, with the lower index for a field along c.", "Born charges in e, as means over directions: Bi +5.82, V +5.10 (principal values +4.04, +5.62 and +5.62), O −2.73 (principal values −5.04, −2.23 and −0.92).", "Static permittivity, with the ions free and the cell held: 42.9 in the plane of a and b and 43.8 along c, with a mean of 43.2. Of the 35.9 that the ions add to the mean, 13.2 comes from the vibration at 131 cm⁻¹ (kinetic energy 63% O, 23% Bi and 15% V), 11.0 from that at 98 cm⁻¹ (35% Bi, 33% O and 32% V) and 7.28 from that at 141 cm⁻¹ (80% O and 12% Bi). The polar vibrations' mean frequency, weighted by what each adds and taken over inverse squares, is 125 cm⁻¹.", "Optical vibrations at Γ, without the longitudinal shift, run from 80 to 823 cm⁻¹, and number 33. The lowest one's kinetic energy is 95% Bi, and the highest one's 100% O. With the field that a long polar wave brings, the highest frequency in any direction is 886 cm⁻¹, and that vibration's kinetic energy is 68% O and 32% V."]}, "run_times": {"this_calculation": ["Our DFT code, LDA DFPT Γ-point phonons, permittivity and Born charges with their ground state (12 atoms, 128 k-points, 128-point k-mesh for the density and further k-points of its own for the field's response): 58 s on 16 vCPUs (Intel Xeon)."]}}